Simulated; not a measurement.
{"step": "Si–H + H′₂ → Si–H′ + HH′", "site": "a dangling bond on Si, backed by two Si and one O", "place": "0.6 Å into the Si from interface 1, the upper (001) face of Si under Al₂O₃", "stack": "Al₂O₃ on Si(001)", "series": ["a molecule that takes the H off one passivated site (at H114, a dangling bond on Si, backed by two Si and one O) in a stack of Al₂O₃ on Si(001), by the molecule", "the step X–H + H′₂ → X–H′ + HH′ (X is the site's own atom), at the dangling bonds in a stack of Al₂O₃ on Si(001)"], "model": "The clean cell has 255 atoms and is 10.9 × 10.9 Å in the plane. It repeats 17 Å of Si and 15 Å of amorphous Al₂O₃, with no vacuum. The cell is a periodic stack of 17 Å of Si(001), at its own r²SCAN lattice in the plane, and 15 Å of amorphous Al₂O₃, of about 3.2 g/cm³. The channel's two faces have 24 Si–O and 4 Si–H bonds, and 2 Si–Si between their own atoms. The film has just enough oxygen to close every shell. The learned potentials NEP89 and PET-MAD melted the film and cooled it over about 110 ps, with restraints that kept the faces' chosen bonds, the layers and a small dipole, and kept it from crystallising. It was chosen from several such quenches for a clean gap and a weak field in the channel, in r²SCAN. r²SCAN made and undid 12 defects in it, to let it settle, and relaxed its atoms and its period. A real interface has many local structures, and this is only one model. The disorder of so small a cell leaves a built-in field of about 0.7 V/nm in the film, in HSE06, which shifts its levels with depth.", "method": "Plane-wave PAW DFT in our DFT code, with waves that fade out about a cutoff of 510 eV and end at 561, the one k-point (¼, ¼, ¼) and 0.01 eV of Gaussian smearing. A model of springs sketched routes for this step, with its possible partners and the sides from which they meet. A learned potential followed those, and proposed 2 routes. The meta-GGA r²SCAN took a single point at each one's top, and relaxed the ends of each, with all atoms free in a fixed lattice. It ran a climbing-image nudged elastic band of five inner images on 1 of them. The screened hybrid HSE06 then relaxed that route's ends and band again. The values in the double range-separated hybrid HISS are single points on HSE06's structures. The values in r²SCAN+rVV10 and the GGA RPBE are single points on r²SCAN's structures. The periodic images of each stage's fitted dipole are removed by this study's own model of layered dielectrics. Every functional's start, top and end were solved with a search for lower electronic states. This is one step at one site of one model, and another mechanism can be lower. The energies have no vibrations, tunnelling or temperature.", "known_errors": "Against 10 measured activation energies of H₂'s reaction with dangling bonds and of the H's loss, with zero-point terms, HSE06 was 0.35 eV off on average (16% of their size). That missed our marks, but beat predicting no change between like cases. The others' mean misses were: HISS 0.36 eV (17%), r²SCAN 0.39 eV (18%). At the Si and Ge of a channel, its barriers counted from H₂ in the gas were on average 0.33 eV too low (21%), and its energies to free an H atom 0.48 eV too high (18%). Some of the measured barriers count from H₂ dissolved in the oxide, which could move that first error by 0.1 eV (6%) either way. Those are all in Si, SiGe, SiC or SiO₂, and no other material's, passivant's or step's energy was checked. In 162 cases drawn at random, a wider search from another seed found a top over 0.1 eV lower in r²SCAN for 11, by up to 1.05 eV (65% of its barrier). In 124 cases, VASP's r²SCAN barrier on the same structures differed by 0.01 eV on average (0.9%).", "conventions": "The reaction energy is the end's less the start's. Each is this route's own local minimum, with the reactants or the products side by side, and their lowest form can lie well under it. Atoms keep their numbers in the clean stack, but for added ones and the site's own H, which follow those, and z runs across the layers. Each near atom is given in one periodic image, so a bond may cross the cell's edge. An IAO charge is an atom's charge in our DFT code's intrinsic atomic orbitals.", "bonds_in_HSE06": {"broken": ["Si103–H256", "H257–H258"], "formed": ["Si103–H257", "H256–H258"]}, "barrier_eV": {"HSE06": 2.1, "HISS": 2.29, "r²SCAN": 2.09, "r²SCAN+rVV10": 2.08, "RPBE": 1.96}, "reverse_barrier_eV": {"HSE06": 2.1, "HISS": 2.29, "r²SCAN": 2.09, "r²SCAN+rVV10": 2.08, "RPBE": 1.96}, "reaction_energy_eV": {"HSE06": 0.0, "HISS": 0.0, "r²SCAN": 0.0, "r²SCAN+rVV10": 0.0, "RPBE": 0.0}, "eV over the neutral passivated site alone and H₂ in the gas": {"start": {"HSE06": 0.21, "HISS": 0.16, "r²SCAN": 0.13, "r²SCAN+rVV10": 0.02, "RPBE": 0.48}, "top": {"HSE06": 2.31, "HISS": 2.45, "r²SCAN": 2.22, "r²SCAN+rVV10": 2.1, "RPBE": 2.45}, "end": {"HSE06": 0.21, "HISS": 0.16, "r²SCAN": 0.13, "r²SCAN+rVV10": 0.02, "RPBE": 0.48}}, "agreement_of_the_functionals": {"spread_of_the_barrier": "0.33 eV, or 16% of HSE06's barrier", "all_give_the_reaction_energy_one_sign": true}, "paths": {"HSE06": {"distance_along_it_angstrom": [0.0, 2.29, 4.49, 6.47, 8.48, 10.52, 12.02], "uncorrected_energy_eV": [0.0, 0.14, 0.35, 0.58, 2.11, 0.11, 0.0], "lengths_angstrom": {"Si103–H256": [1.47, 1.46, 1.46, 1.47, 1.71, 2.85, 3.32], "Si103–H257": [3.33, 2.69, 2.74, 2.59, 1.67, 1.47, 1.47], "H256–H258": [2.15, 2.01, 2.13, 1.96, 1.2, 0.75, 0.75], "H257–H258": [0.75, 0.75, 0.75, 0.74, 0.94, 1.95, 2.15]}}, "r²SCAN": {"distance_along_it_angstrom": [0.0, 2.54, 4.45, 6.55, 8.87, 10.7, 12.66], "uncorrected_energy_eV": [0.0, 0.19, 0.41, 0.52, 2.09, 0.17, 0.0], "lengths_angstrom": {"Si103–H256": [1.47, 1.46, 1.46, 1.47, 1.7, 2.83, 3.37], "Si103–H257": [3.37, 2.75, 3.14, 2.54, 1.67, 1.47, 1.47], "H256–H258": [2.21, 1.94, 1.87, 2.24, 1.18, 0.75, 0.75], "H257–H258": [0.75, 0.75, 0.74, 0.74, 0.95, 1.85, 2.2]}}}, "hydrogen's_vibrations_in_r²SCAN": {"moving_atoms_with_all_others_held": ["H256", "H257", "H258"], "harmonic_modes_per_cm": {"start": [217, 315, 375, 444, 505, 671, 806, 2247, 4314], "top": ["1149i", 516, 570, 701, 1055, 1158, 1506, 1863, 2176], "end": [215, 313, 373, 442, 504, 672, 806, 2246, 4315]}, "zero_point_energy_to_add_eV": {"barrier": {"H": -0.022, "D": -0.015}, "reverse_barrier": {"H": -0.021, "D": -0.015}, "reaction_energy": {"H": 0.0, "D": 0.0}}}, "rates": {"about": "Estimates as (kT/h) exp(−barrier/kT), with any zero-point term above, and with no entropy or tunnelling. They are for atoms that already lie as at that end, so the supply of a reactant isn't in them. A barrier under 0.15 eV has none, nor has a path with no top between its ends, or an end that is held or that lies over a dip. The isotope ratio is from the harmonic partition functions of the modes above. An error of 0.1 eV is a factor of 18 at 125 °C, and of 6 at 400 °C.", "forward at 125 °C": {"log10_per_second": {"HSE06": -13.4, "HISS": -15.8, "r²SCAN": -13.3, "r²SCAN+rVV10": -13.1, "RPBE": -11.6}, "spread_in_decades": 4.2, "rate_over_that_with_D_for_every_moving_H": 2.3}, "forward at 400 °C": {"log10_per_second": {"HSE06": -2.4, "HISS": -3.8, "r²SCAN": -2.3, "r²SCAN+rVV10": -2.3, "RPBE": -1.4}, "spread_in_decades": 2.4, "rate_over_that_with_D_for_every_moving_H": 2.1}, "reverse at 125 °C": {"log10_per_second": {"HSE06": -13.4, "HISS": -15.8, "r²SCAN": -13.3, "r²SCAN+rVV10": -13.1, "RPBE": -11.6}, "spread_in_decades": 4.2, "rate_over_that_with_D_for_every_moving_H": 2.3}, "reverse at 400 °C": {"log10_per_second": {"HSE06": -2.4, "HISS": -3.8, "r²SCAN": -2.3, "r²SCAN+rVV10": -2.3, "RPBE": -1.4}, "spread_in_decades": 2.4, "rate_over_that_with_D_for_every_moving_H": 2.1}}, "electrons_in_HSE06": {"gap of Si, eV": 1.13, "start": {"iao_charges": {"H256": -0.1, "H257": -0.04, "H258": 0.05, "Si103": 0.67}}, "top": {"iao_charges": {"H256": -0.22, "H257": -0.07, "H258": 0.17, "Si103": 0.73}}, "end": {"iao_charges": {"H256": -0.04, "H257": -0.1, "H258": 0.04, "Si103": 0.67}}}, "ends_in_HSE06": {"start": [{"atom": "H256", "bonds_angstrom": {"Si103": 1.471}}, {"atom": "H257", "bonds_angstrom": {"H258": 0.747}}, {"atom": "H258", "bonds_angstrom": {"H257": 0.747}}, {"atom": "Si103", "bonds_angstrom": {"H256": 1.471, "O106": 1.657, "Si92": 2.33, "Si93": 2.339}, "bond_angles_degrees": [105.0, 106.4, 106.8, 111.5, 112.2, 114.9]}], "end": [{"atom": "H256", "bonds_angstrom": {"H258": 0.748}}, {"atom": "H257", "bonds_angstrom": {"Si103": 1.471}}, {"atom": "H258", "bonds_angstrom": {"H256": 0.748}}, {"atom": "Si103", "bonds_angstrom": {"H257": 1.471, "O106": 1.657, "Si92": 2.33, "Si93": 2.339}, "bond_angles_degrees": [105.1, 106.3, 106.8, 111.5, 112.1, 114.9]}]}, "near_atoms_in_HSE06_angstrom": {"start": {"H258": [0.53, -1.99, 0.51], "H257": [0.18, -2.38, -0.02], "H256": [0.45, 0.13, 0.13], "Si103": [1.23, 0.61, -1.02], "O233": [0.92, -0.62, 2.18], "O106": [2.4, 1.61, -0.41], "O238": [-1.98, -0.67, 1.95], "Si92": [-0.32, 1.65, -2.42], "Al219": [-0.58, -0.91, 2.94], "Al170": [1.78, 0.82, 2.4], "O225": [0.96, 2.27, 1.96], "Si93": [2.35, -1.13, -2.12], "O109": [-2.33, -2.98, 0.54], "Si98": [-2.33, -3.06, -1.12], "Al161": [3.18, -1.57, 2.48], "Si90": [-0.38, -3.87, -2.12], "O113": [3.81, -1.99, 0.8], "Si104": [3.52, 2.8, -0.66], "Si102": [3.48, -2.61, -0.63], "O183": [2.11, -3.04, 2.64], "O107": [2.51, -3.97, -0.17], "Si101": [1.13, -4.9, -0.58], "O112": [0.74, -4.97, 1.05]}, "top, those over 0.1 Å from the start": {"H258": [0.0, 0.0, 0.0], "H257": [0.31, 0.82, 0.33], "H256": [-0.07, -0.72, -0.96], "Si103": [1.12, 0.49, -1.08], "O106": [2.34, 1.49, -0.44], "Si104": [3.45, 2.7, -0.63]}, "end, those over 0.1 Å from the start": {"H257": [0.46, 0.12, 0.13], "H256": [0.18, -2.38, -0.02]}}, "run_times": ["r²SCAN relaxation in our DFT code (255 atoms): 63 s on 16 vCPUs (AMD EPYC).", "r²SCAN single point with a search for lower states in our DFT code, 4 runs (255 to 257 atoms): 123 to 256 s each on 16 vCPUs (AMD EPYC, Intel Xeon).", "sketches of the reaction's routes from a model of springs: 4 s on 2 vCPUs (Intel Xeon).", "searches for saddles and their ends with a learned potential, and not DFT (257 atoms): 13 s on one shared H100.", "r²SCAN single point in our DFT code, 2 runs (257 atoms): 101 to 174 s each on 16 vCPUs (AMD EPYC, Intel Xeon).", "r²SCAN relaxation of a reaction's end in our DFT code, 4 runs (257 atoms): 83 to 168 s each on 16 vCPUs (AMD EPYC, AMD EPYC 9755, Intel Xeon).", "r²SCAN elastic band in our DFT code (257 atoms): 1,064 s on 16 vCPUs (AMD EPYC).", "HSE06 relaxation in our DFT code (255 atoms): 289 s on 16 vCPUs (AMD EPYC).", "HSE06 single point with a search for lower states in our DFT code (255 atoms): 433 s on 32 vCPUs (AMD EPYC).", "HSE06 relaxation of a reaction's end in our DFT code (257 atoms): 226 s on 16 vCPUs (AMD EPYC).", "HSE06 relaxation of a reaction's end in our DFT code (257 atoms): 17 s on one H100.", "HSE06 elastic band in our DFT code (257 atoms): 114 s on one H100.", "HSE06 single point with a search for lower states in our DFT code, 3 runs (257 atoms): 33 to 34 s each on one H100.", "HISS single point with a search for lower states in our DFT code, 3 runs (257 atoms): 48 to 52 s each on one H100.", "HISS single point with a search for lower states in our DFT code (255 atoms): 512 s on 32 vCPUs (AMD EPYC).", "RPBE single point with a search for lower states in our DFT code, 4 runs (255 to 257 atoms): 102 to 220 s each on 16 vCPUs (AMD EPYC, AMD EPYC 9755, Intel Xeon).", "r²SCAN+rVV10 single point with a search for lower states in our DFT code, 4 runs (255 to 257 atoms): 92 to 202 s each on 16 vCPUs (AMD EPYC, Intel Xeon).", "r²SCAN displacements of hydrogen in our DFT code, 3 runs (257 atoms): 386 to 1,518 s each on 16 vCPUs (AMD EPYC, Intel Xeon)."]}